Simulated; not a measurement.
{"formula": "Cu2(OH)3Cl", "space_group": "P2_1/c", "property": "magnetic ground state among collinear orders", "method": {"name": "r²SCAN+U (U = 3 eV on Cu)", "program": "dft", "known_error": "It can choose the wrong order, or give one to a crystal that really has none, and on three antiferromagnets of divalent Cu in our tests, r²SCAN with a U made the strongest coupling 1.3 to 1.9 times the measured one. Its competing phases and elements may have used any of our builds. Put on one zero, their energies agreed within 0.13 meV per atom in nine of ten, but about one magnetic run in fifty ended in another state."}, "notes": ["The moments are spins alone, and a site's is that within a sphere whose radius is about 0.4 of its atom's shortest bond.", "A label such as Cu1 counts that element's sites, in the structure's order.", "In our tests on ten oxides and oxychlorides of divalent Cu, the gap in r²SCAN with a U missed measured ones by 0.4 eV on average, and was from 1.0 too narrow to 0.4 too wide."], "caution": "Some of these results are doubtful; see the notes after them.", "structure": {"cell": {"a": 6.155, "b": 6.852, "c": 10.05, "beta": 117.01}, "sites": [["Cu", "2a", 0, 0, 0], ["Cu", "2b", 0.5, 0, 0], ["Cu", "4e", 0.0098, 0.2338, 0.2521], ["O", "4e", 0.1445, 0.5201, 0.7246], ["O", "4e", 0.2173, 0.6772, 0.4607], ["O", "4e", 0.262, 0.2089, 0.9507], ["H", "4e", 0.2649, 0.7099, 0.0278], ["H", "4e", 0.3023, 0.1854, 0.5224], ["H", "4e", 0.3225, 0.5216, 0.77], ["Cl", "4e", 0.3079, 0.5066, 0.1911]], "relaxed_in": "r²SCAN+U (U = 3 eV on Cu)", "starting_structure": "a measured one from the Crystallography Open Database"}, "values": {"magnetic_order": "antiferromagnetic", "kind_of_order_is_decided_in_this_method": false, "net_moment_μB_per_formula_unit": 0.0, "site_moments_μB": {"Cu1": [0.73, -0.73], "Cu2": [0.72, -0.72], "Cu3": [0.72, -0.72]}, "list_of_orders": [{"order": "spins opposed in half of the Cu1–Cu3 pairs at 2.97 Å, half of the Cu1–Cu2 pairs at 3.08 Å, half of the Cu1–Cu3 pairs at 3.12 Å and all of the Cu2–Cu3 pairs at 4.99 Å", "energy_meV_per_magnetic_atom": -15.5}, {"order": "spins opposed in none of the Cu1–Cu3 pairs at 2.97 Å, none of the Cu1–Cu2 pairs at 3.08 Å, all of the Cu1–Cu3 pairs at 3.12 Å and none of the Cu2–Cu3 pairs at 4.99 Å", "energy_meV_per_magnetic_atom": -15.3}, {"order": "spins opposed in half of the Cu1–Cu3 pairs at 2.97 Å, half of the Cu1–Cu2 pairs at 3.08 Å, half of the Cu1–Cu3 pairs at 3.12 Å and none of the Cu2–Cu3 pairs at 4.99 Å", "energy_meV_per_magnetic_atom": -15.1}, {"order": "the ground state's order (spins opposed in all of the Cu1–Cu3 pairs at 2.97 Å, all of the Cu1–Cu2 pairs at 3.08 Å, none of the Cu1–Cu3 pairs at 3.12 Å and none of the Cu2–Cu3 pairs at 4.99 Å)", "energy_meV_per_magnetic_atom": -15.1}, {"order": "parallel spins", "energy_meV_per_magnetic_atom": 0}]}, "measured": ["The measured magnetic order is antiferromagnetic, at low temperature (quoted by Zhao et al., arXiv:1904.03798, 2019).", "A real order can be non-collinear, or repeat over a longer distance than any of the few arrangements that are calculated."], "ground_state": {"method": "r²SCAN+U", "program": "dft", "energy_above_hull_meV_per_atom": 0}, "notes_on_the_results": {"notes": ["By their coarse meshes of k-points, the list's energies can be several meV off.", "The magnetic order is undecided, since the lowest states are too close to rank with confidence. One of them has a net moment of 0.5 μB per formula unit, and the values are for another. Spins are opposed in all of the Cu1–Cu3 pairs at 2.97 Å and in all of the Cu1–Cu2 pairs at 3.08 Å.", "This is the lowest state found from 54 collinear starts. The list's distances and energies, per Cu, are from rougher runs with fewer k-points, on the structure relaxed from parallel spins. With the two compared states relaxed and with the full k-points, this state lies 16.8 meV per Cu below parallel spins. The order that is lowest in the list has no final run to set against this one, so the pattern of the opposed spins is in doubt. The gap depends on the order: in r²SCAN+U and on the same k-points, another state, with a net moment of 0.5 μB per formula unit, has a gap that is 0.10 eV narrower. The list leaves out further states, from −14.8 up.", "The electrons with a U may settle in several states, and this is the lowest that a search found in this cell."]}}